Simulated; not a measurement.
{"formula": "LaNi12B6", "space_group": "Cmc2_1", "property": "relaxed structure and ground state", "method": {"name": "vdW-DF3-opt2", "program": "VASP 6.6.1", "in_general": "The crystal is relaxed with density functional theory in VASP, a plane-wave PAW code, using vdW-DF3-opt2, a nonlocal van der Waals functional, with spin. DFT starts from a learned potential's guess (PET-MAD or PET-OMat) where that lies near the starting structure, and from the starting structure too where the guess goes far. A few collinear magnetic orders are tried wherever a moment survives, and the relaxation keeps the starting symmetry unless such an order lowers it. All this is at 0 K, for perfectly ordered crystals, without zero-point energy, spin–orbit coupling or a Hubbard U. VASP gives the energies, forces and stresses, and our own optimiser moves the atoms and the cell, with the stress corrected for the finite cutoff."}, "structure": {"cell": {"a": 9.563, "b": 7.372, "c": 11.031}, "sites": [["La", "4a", 0, 0.1672, -0.0005], ["Ni", "4a", 0, 0.2222, 0.4], ["Ni", "4a", 0, 0.4312, 0.5837], ["Ni", "8b", 0.1332, 0.0127, 0.244], ["Ni", "8b", 0.1326, 0.3279, 0.7647], ["Ni", "8b", 0.1322, 0.3416, 0.2247], ["Ni", "8b", 0.1818, 0.1882, 0.5626], ["Ni", "8b", 0.1906, 0.4655, 0.4326], ["B", "4a", 0, 0.1646, 0.6672], ["B", "4a", 0, 0.4854, 0.3383], ["B", "8b", 0.2058, 0.1916, 0.3781], ["B", "8b", 0.2135, 0.4632, 0.6139]], "relaxed_in": "vdW-DF3-opt2", "starting_structure": "a measured one from the Crystallography Open Database", "before_relaxation": {"space_group": "Cmc2_1", "cell": {"a": 9.598, "b": 7.414, "c": 11.075}, "sites": [["La", "4a", 0, 0.1672, 0], ["Ni", "4a", 0, 0.2219, 0.3993], ["Ni", "4a", 0, 0.4324, 0.5837], ["Ni", "8b", 0.1322, 0.0126, 0.2455], ["Ni", "8b", 0.1316, 0.3267, 0.7647], ["Ni", "8b", 0.133, 0.3425, 0.225], ["Ni", "8b", 0.182, 0.1872, 0.5621], ["Ni", "8b", 0.1919, 0.4661, 0.4317], ["B", "4a", 0, 0.167, 0.667], ["B", "4a", 0, 0.486, 0.34], ["B", "8b", 0.205, 0.197, 0.376], ["B", "8b", 0.216, 0.457, 0.614]]}}, "values": {"volume_Å3_per_atom": 10.23, "density_g_per_cm3": 7.76, "formation_energy_eV_per_atom": -0.407, "band_gap_eV": 0.0, "magnetic_order": "none"}, "measured": ["Measured at an unlisted temperature: a = 9.598 Å, b = 7.414 Å and c = 11.075 Å (Izvestiya Akademii Nauk SSSR, Neorganicheskie Materialy 26, 2220, 1990; COD 1511616). The relaxed volume is 1.3% smaller. In the measured cell, the relaxed fractional coordinates put every atom within 0.06 Å of its measured place."], "notes_on_the_results": {"notes": ["Relaxed LaNi₁₂B₆: space group Cmc2_1, 38 atoms in the primitive cell, 10.23 Å³ per atom, 7.76 g/cm³", "Neighbours: La has 6 B at 3.07 to 3.29 Å and 18 Ni at 3.07 to 3.37 Å [4 more B at 3.56 to 3.63 Å]. Ni1 has 3 B (2 at 2.00 and 1 at 2.06 Å), 9 Ni at 2.47 to 2.64 Å and 1 La at 3.07 Å. Ni2 has 3 B (2 at 2.08 and 1 at 2.17 Å), 9 Ni at 2.48 to 2.61 Å and 1 La at 3.10 Å [1 more B at 2.74 Å]. Ni3 has 3 B (1 at 2.01, 1 at 2.06 and 1 at 2.10 Å), 8 Ni at 2.43 to 2.70 Å and 2 La at 3.19 and 3.37 Å. Ni4 has 4 B at 1.99 to 2.09 Å, 8 Ni at 2.46 to 2.61 Å and 1 La at 3.12 Å. Ni5 has 3 B (1 at 2.04, 1 at 2.07 and 1 at 2.14 Å), 9 Ni at 2.43 to 2.61 Å and 1 La at 3.07 Å. Ni6 and Ni7 have 4 B at 2.01 to 2.13 Å, 7 Ni at 2.46 to 2.70 Å and 2 La at 3.20 to 3.35 Å [more Ni from 3.31 Å]. B1, B2, B3 and B4 have 7 Ni at 1.99 to 2.17 Å and 1 La at 3.07 to 3.29 Å.", "Formation energy: −0.407 eV per atom, from double hcp La (space group P6_3/mmc), ferromagnetic fcc Ni (space group Fm-3m) and α-rhombohedral B (space group R-3m).", "Magnetism: no moments. No lower state came from starting with parallel or opposed spins.", "Band gap (vdW-DF3-opt2): none, so it is a metal. The density of states at the Fermi level, averaged over about 0.1 eV, is 0.45 per eV per atom."]}, "run_times": {"this_calculation": ["The learned potential PET-OMat, first guess at the structure, which DFT may not use (38 atoms): 15 s on 4 vCPUs (AMD EPYC).", "VASP, vdW-DF3-opt2 single point, 13 runs: from 6.2 min (38 atoms, 16 k-points, spin-polarised, light settings) to 96 min (76 atoms, 36 k-points, spin-polarised, light settings) on 32 vCPUs, summing to 6.1 h.", "The learned potential PET-OMat, finite-difference Hessian to precondition DFT's relaxation (38 atoms): 21 s on 4 vCPUs (AMD EPYC).", "VASP, vdW-DF3-opt2 relaxation (38 atoms, 48 k-points, 5 steps): 47 min on 32 vCPUs (Intel Xeon).", "VASP, vdW-DF3-opt2 single point with band energies (38 atoms, 144 k-points, bands at 70 k-points): 40 min on 32 vCPUs (AMD EPYC).", "Together these used 240 vCPU-hours."]}}